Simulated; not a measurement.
{"formula": "RbLaCdTe3", "space_group": "Cmcm", "property": "electric field gradients and quadrupole couplings", "method": {"name": "r²SCAN+rVV10", "program": "dft", "known_error": "In our tests on 74 crystals, 83 quadrupole couplings of various elements lay typically 10% from the measured ones, and within 25% four times in five, though small ones can be far off."}, "notes": ["The gradients are for atoms at rest. Vzz is the tensor's principal value of largest size. A coupling is the size of eQVzz/h, for the isotope's tabulated quadrupole moment Q (Stone, IAEA, INDC(NDS)-0833, 2021). A site's number counts its element's sites in the structure's order.", "Spin–orbit coupling is left out, which can move the gradients at and beside Te. In our tests it moved some heavy elements' by next to nothing, and Bi's in Bi₂Se₃ by over half.", "The remaining notes are on the crystal's structure and ground state.", "The gap in r²SCAN+rVV10 is typically 20 to 30% too narrow, by our tests.", "With spin–orbit coupling a gap in r²SCAN+rVV10 is usually too narrow, so it needn't be nearer the real one than the gap without."], "caution": "Some of these results are doubtful; see the notes after them.", "values": {"sites": {"Rb": {"Vzz_1e21_V_per_m2": 0.63, "asymmetry": 0.42, "isotope": "87Rb", "quadrupole_coupling_size_MHz": 2.05, "highest_NQR_line_MHz": 1.05}, "La": {"Vzz_1e21_V_per_m2": 5.0, "asymmetry": 0.14, "Vzz_axis": "at 82° to its shortest bond (to Te)", "isotope": "139La", "quadrupole_coupling_size_MHz": 24.9, "highest_NQR_line_MHz": 5.32}, "Cd": {"Vzz_1e21_V_per_m2": -5.68, "asymmetry": 0.29}, "Te1": {"Vzz_1e21_V_per_m2": -18.0, "asymmetry": 0.94}, "Te2": {"Vzz_1e21_V_per_m2": 28.0, "asymmetry": 0.01}}}, "structure": {"cell": {"a": 4.642, "b": 15.897, "c": 12.172}, "sites": [["Rb", "4c", 0, 0.2498, 0.25], ["La", "4a", 0, 0, 0], ["Cd", "4c", 0, 0.5371, 0.25], ["Te", "4c", 0, 0.9278, 0.25], ["Te", "8f", 0, 0.3653, 0.558]], "relaxed_in": "r²SCAN+rVV10", "starting_structure": "a calculated one, made by putting other elements into a structure from the Materials Project or the Crystallography Open Database and relaxing it with the learned potential PET-OMat"}, "ground_state": {"method": "r²SCAN+rVV10", "program": "dft", "energy_above_hull_meV_per_atom": 0, "magnetic_order": "none"}, "notes_on_the_results": {"notes": ["Among the atoms of La, Vzz lies along 2 different directions.", "Where the asymmetry is near 1, Vzz's sign and axis say little."]}, "run_times": {"this_property": ["r²SCAN+rVV10 single point with electric field gradients (12 atoms, 96 k-points): 36 s on 4 vCPUs (Intel Xeon)."]}}